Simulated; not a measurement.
{"formula": "WSeS", "space_group": "P-3m1", "property": "point defect", "of": {"defect": "interstitial Se"}, "method": {"name": "r²SCAN+rVV10 supercell at one k-point, searched from several starting structures in PBEsol, corrected for its size, and set against HSE06's band edges", "program": "VASP 6.6.1, with our DFT code for the band edges and the permittivity, and pydefect 0.10.1 for the correction", "known_error": "This sort of defect wasn't checked systematically, but donors' levels deeper than 0.1 eV were 0.4 eV from measured ones on average, and anion vacancies' 0.6 eV; formation energies were 0.5 eV off for Schottky and Frenkel pairs, nearly all in halides, and a like calculation of neutral oxygen vacancies was 0.8 eV off."}, "notes": ["Charges from +2 to −2 were calculated, in a supercell of 54 atoms whose images lie 9.7 Å apart. There, at one mean-value k-point, away from Γ, VASP relaxed 22 defect structures with PBEsol, and then, with r²SCAN+rVV10, the best at each charge that the defect held. A relaxation stops, often at its first step in the second functional, once it is predicted to gain under 4 meV more in the first or 8 meV in the second, and that gain is counted. One that runs out of steps may have up to 50 meV left. The size correction (after Kumagai and Oba) uses a static permittivity of 5.9 to 14.1 by axis."], "caution": "Some of these results are doubtful; see the notes after them.", "values": {"stable_charges": null, "transition_levels": null, "formation_energy_with_fermi_level_at_valence_band_top_eV": null, "formation_energy_with_fermi_level_in_mid_gap_eV": null}, "structure": {"cell": {"a": 3.234, "c": 12.83}, "sites": [["W", "2d", "1/3", "2/3", 0.2402], ["Se", "2d", "1/3", "2/3", 0.6274], ["S", "2d", "1/3", "2/3", 0.879]], "relaxed_in": "r²SCAN+rVV10", "starting_structure": "a calculated one from the Materials Project"}, "ground_state": {"method": "r²SCAN+rVV10", "program": "our DFT code", "energy_above_hull_meV_per_atom": 11, "magnetic_order": "none"}, "notes_on_the_results": {"notes": ["The band edges are HSE06's, by our DFT code, 1.4 eV apart. Aligned by the mean electrostatic potential, HSE06's valence-band top lies 0.21 eV below r²SCAN+rVV10's, and its conduction-band bottom 0.19 eV above r²SCAN+rVV10's, whose gap is 0.99 eV with the supercell's settings. These values leave out spin–orbit coupling, which narrows the ground state's gap by 0.05 eV. Unless it is said below, a deep level stays put while those edges move, so its depth changes by that edge's shift.", "The defect's levels aren't settled, since at a charge of +2 the whole cell rearranged. Started from the same rearrangement, the perfect supercell gains nothing that matters in PBEsol, so the rearrangement is the defect's own, and reaches too far for this cell.", "The study goes on without counting those runs of the defect, so none of the numbers below is settled. As the Fermi level rises through the gap, the defect's charge goes from 0 to −2. (0/−2) lies 1.11 eV above the valence-band top and 0.28 eV below the conduction-band bottom. It takes more than one electron at once (negative U), and there the charge −1 lies 0.29 eV higher.", "At a charge of −2, it has 6 Se at 2.67 Å. At a charge of 0, it has 3 W at 2.51 to 2.55 Å and 1 S at 2.95 Å, and one S atom has moved 2.8 Å away from it.", "Formation energy, not settled: 3.76 eV with the Fermi level in mid-gap (3.76 eV at the valence-band top and 3.21 eV at the conduction-band bottom), under the conditions of growth that favour the defect most, with a chemical potential, counted from the element at 0 K, of 0.00 eV for Se, in equilibrium with elemental Se. Under the conditions that favour it least, it costs 0.92 eV more. These energies put the crystal 11 meV per atom above its competing phases of other formulas, which is within the functional's error, so it is taken as level with them, which narrows the chemical potentials' range or fixes them.", "At a charge of −2 the defect can capture a hole from the valence-band top, which frees 0.82 eV. Its luminescence isn't settled, since its levels aren't, so these numbers are only for information. The atoms then move, by 9.0 amu^½ Å in mass-weighted distance, and give 0.12 eV to phonons, so the emission peaks at 0.69 eV. By the forces that set off that motion, the phonons' mean energy is 13 meV, and so the Huang–Rhys factor is 9.1. That makes the band 0.10 eV wide at half its height in the cold, and 0.19 eV at 300 K. The two states' parabolas cross 0.99 eV up, which is the classical barrier to capture without light. Any error in HSE06's gap passes into these energies. This capture is at the level (−1/−2), 0.82 eV above the valence-band top and 0.57 eV below the conduction-band bottom. That isn't among the levels above, since the state at a charge of −1 misses being stable by 0.29 eV where it comes nearest. In that state, with one unpaired electron and 76% of the atoms' spin on one Se and two W, it has 6 Se at 2.55 to 2.75 Å.", "At a charge of +2 and 0 at least one starting structure didn't settle, or rearranged the whole cell, and is left out. That near the conduction-band bottom, and at so high a charge, (0/−2) may not lie in the gap at all, given the error of the correction for the cell's size.", "These further numbers aren't settled. Another state at a charge of +2 isn't counted, since the whole cell rearranged. If it is counted, then by r²SCAN+rVV10's own states, at +2, +1, 0, −1 and −2, the uncounted state at a charge of +2 misses being stable by 0.04 eV. A carrier in a wide orbital is counted from its band edge there, and moves with it from r²SCAN to HSE06. The energy of so spread a hole depends on the cell. At its one k-point, the perfect crystal's highest filled level lies 0.28 eV below the valence-band top.", "Each charge's spin was chosen in PBEsol, at a k-point that splits degenerate levels, so a higher one may be the true one. Only its likeliest places were calculated, so a lower one may have been missed. At a charge of 0 it has pushed one S so far that it may have taken that atom's site, and left that atom as the interstitial. The two may then cost less apart. Only the nearest neighbours are listed, so longer bonds may be left out.", "The remaining notes are on the crystal's structure and ground state.", "Only estimates put some other structures of this formula higher, so one may still be lower. They rest on stored DFT results in VASP's r²SCAN+rVV10, shifted by a fit to the scale of our DFT code's r²SCAN+rVV10. Only the shift depends on structures that a learned potential relaxed.", "At its size, the gap in r²SCAN+rVV10 is typically 20 to 40% too narrow, by our tests, and can be under half the real one."]}, "run_times": {"this_property": ["Our DFT code, r²SCAN single point, 2 runs (6 atoms): 6 s (98 k-points) and 8 s (432 k-points) on 4 vCPUs (AMD EPYC).", "Our DFT code, r²SCAN single point with band energies, 4 runs (6 atoms): from 5 s (225 k-points, bands at 4 k-points) to 11 s (98 k-points, bands at 96 k-points) on 4 vCPUs (AMD EPYC), summing to 30 s.", "Our DFT code, HSE06 single point with band energies (6 atoms, 225 k-points, bands at 4 k-points): 71 s on 16 vCPUs (Intel Xeon).", "Our DFT code, r²SCAN DFPT Γ-point phonons, permittivity and Born charges with their ground state (6 atoms, 225 k-points, further k-points of its own for the field's response): 32 s on 4 vCPUs (AMD EPYC 9R45).", "pydefect, finite-size charge corrections, 22 runs: 2 to 3 s each on 4 vCPUs, summing to 52 s.", "Its runs, timed or not, include those on the perfect crystal, and any on an element, but not those behind its hull of competing phases."]}}